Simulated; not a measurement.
{"reaction": "[ZrCl4]2 → 2 ZrCl4", "what": "Splitting the dimer of zirconium tetrachloride, in the gas", "about": "Each species is calculated as one uncharged molecule in vacuum, in its lowest form found, whatever its form in a real solid, liquid or vapour. Molecules are chosen to fill series, and some have never been made.", "series": ["Splitting the dimer of MCl4, in the gas", "Splitting the dimer of ZrZ4, in the gas"], "method": {"program": "The DFT code, in Gaussian basis sets, with all electrons and scalar relativity (X2C).", "structures": "Shapes, conformers and spins were searched with the learned potential OrbMol-v2. The lowest few of each spin were then relaxed in PBE0-D3(BJ), which also gave the harmonic vibrations. That used x2c-TZVPPall on C and H, and the energies' basis on other atoms.", "energies": "Single points on those structures, each with a search for lower electronic states, in x2c-TZVPPall (quadruple zeta from K on) with added diffuse functions, and with no counterpoise correction. Open shells are unrestricted, and so is a singlet where that lowers it. Each species has the spin that is lowest in ωB97M-V, which is the main method. ωB97M(2) is a double hybrid.", "CCSD(T)": "On restricted Hartree–Fock orbitals, in x2c-TZVPPall, plus MP2's change on going to x2c-QZVPPall with added diffuse functions. Hf to Hg instead have cc-pwCVTZ-PP and cc-pwCVQZ-PP, with core potentials. The valence is correlated, with any shells just under it, and the rest is frozen. It isn't extrapolated to a complete basis.", "thermal_terms": "An ideal gas at 1 bar, of rigid rotors with PBE0-D3(BJ)'s unscaled harmonic vibrations. The entropy of modes under about 100 cm⁻¹ is damped by Grimme's formula. Only one conformer counts, so entropies and free energies of floppy molecules are rough. All the methods share these terms, and the spin–orbit shift.", "charges_and_bond_orders": "Intrinsic charges and spin populations come from the DFT code's own form of intrinsic atomic orbitals, and bond orders are Wiberg–Mayer indices in similar orbitals.", "spin_orbit_coupling": "Its shift is that of self-consistent two-component PBE0, in a triple-zeta basis with spin–orbit core potentials on heavy atoms. A light degenerate radical has its first-order lowering instead, and a free F, Cl or Br atom has its hydride's shift plus that lowering (an atom's from the DFT code's built-in PBE atom)."}, "check_against_measurements": "This reaction counts as unchecked, as the check had too few cases like it. On 20 measured enthalpies of splitting dimers (halides of Li, Na, K, Al, Ga, In, Sn and Fe, and Al2Me6), ωB97M-V is off by a mean of 5 kJ/mol (3.1%), and passes the marks that were set beforehand.", "check_of_the_search": "Of 139 random reactions that were searched again, with 2.5 times the effort and other random starts, 0 of 263 species and 2 of 32 saddles came out over 4 kJ/mol lower. The largest fall in a barrier was 41 kJ/mol (13%). The reaction enthalpies moved by a mean of 0.1 kJ/mol (0.04%). That leaves out 1 whose repeat hadn't ended.", "products_less_reactants": {"enthalpy_at_298_K_kJ_per_mol": {"ωB97M-V": 42.4, "PBE0-D3(BJ)": 39.1, "r²SCAN-D4": 35.3, "ωB97M(2)": 45.4, "CCSD(T)": 43.0}, "agreement": "The 5 values agree on its sign. They span 10 kJ/mol, or 24% of ωB97M-V's.", "its_parts_kJ_per_mol": {"ωB97M-V electronic energy": 47.2, "spin–orbit shift": -0.1, "PBE0-D3(BJ) zero-point energy": -2.4, "heating to 298 K": -2.4}, "PBE0-D3(BJ)_entropy_at_298_K_J_per_mol_K": 151, "ωB97M-V_Gibbs_energy_at_1_bar_kJ_per_mol": {"298 K": -3, "500 K": -36, "700 K": -69}, "D3(BJ)_dispersion's_part_of_PBE0's_value_kJ_per_mol": 23.6}, "ceilings_on_the_rate": {"method": "A rough ceiling, as no path was searched: the equilibrium constant, times the rate at which the two products would rejoin if every collision of hard spheres 5 Å across did so, and at most kT/h. A barrier to rejoining, a change of spin or the need to line up makes the real rate lower, perhaps by powers of ten. It's the forward rate alone, in the high-pressure limit, so a small molecule at a reactor's pressure can be far slower, and a surface far faster. The rates aren't checked against measurements, and an error of 10 kJ/mol changes one 8-fold at 300 °C. The methods share their entropies, whose error can be tenfold too, and isn't in the spread.", "200 °C": {"log10_of_the_rate_per_s": {"ωB97M-V": 12.7, "PBE0-D3(BJ)": 13.0, "r²SCAN-D4": 13.0, "ωB97M(2)": 12.4, "CCSD(T)": 12.7}, "spread_across_methods_in_powers_of_ten": 0.6, "at the cap that kT/h sets": ["PBE0-D3(BJ)", "r²SCAN-D4"], "in_ωB97M-V": {"set_by": "the products' parting", "ΔH_kJ_per_mol": 39, "log10_of_the_prefactor_of_exp(−ΔH/RT)_per_s": 17.1}}, "300 °C": "In every method it's at the cap that kT/h sets, 10^13.1 per s, so the energies don't limit it.", "400 °C": "In every method it's at the cap that kT/h sets, 10^13.1 per s, so the energies don't limit it."}, "species": [{"species": "[ZrCl4]2", "name": "zirconium tetrachloride dimer", "formula": "Cl8Zr2", "spin": "singlet", "starts_relaxed": {"by the learned potential": 56, "by DFT, until clearly higher": 5}, "in_PBE0-D3(BJ)": {"bonds_to_the_centre": [{"ligand": "Cl", "count": 6, "distances_Å": {"Zr–Cl": 2.314}, "bond_order": 1.08, "relaxed_force_constant_N_per_m": 238, "ligand's_intrinsic_charge_e": -0.3}, {"ligand": "Cl", "count": 2, "binds": "bridging", "distances_Å": {"Zr–Cl": [2.485, 2.68]}, "sum_of_those_bonds'_orders": 1.0, "ligand's_intrinsic_charge_e": -0.34}], "angles_degrees": {"Cl–Zr–Cl": [77, 87, 89, 101, 113, 122, 166]}, "distance_between_the_centres_Å": 4.05, "bond_order_between_the_centres": 0.0, "centre's_charge_e": {"intrinsic": 1.24, "Bader": 2.39}, "dipole_moment_D": 0.0, "highest_filled_level_eV": -9.49, "orbital_gap_eV": 6.33, "zero_point_energy_kJ_per_mol": 28.3, "entropy_at_298_K_J_per_mol_K": 576, "strongest_harmonic_infrared_bands_[cm⁻¹,km/mol]": [[215, 41], [315, 170], [392, 164], [415, 218], [427, 223]], "atoms_Å": "Zr 0.000 0.000 0.000; Cl -0.317 1.132 1.993; Cl 1.050 -2.251 -0.066; Cl 0.021 1.404 -1.840; Cl -2.079 -1.001 -0.254; Zr 3.662 -1.718 0.206; Cl 3.982 -2.856 -1.784; Cl 2.612 0.533 0.267; Cl 3.637 -3.117 2.050; Cl 5.741 -0.717 0.461"}}, {"species": "ZrCl4", "name": "zirconium tetrachloride", "formula": "Cl4Zr", "spin": "singlet", "starts_relaxed": {"by the learned potential": 16, "by DFT, until clearly higher": 3}, "in_PBE0-D3(BJ)": {"bonds_to_the_centre": [{"ligand": "Cl", "count": 4, "distances_Å": {"Zr–Cl": 2.316}, "bond_order": 1.06, "relaxed_force_constant_N_per_m": 249, "ligand's_intrinsic_charge_e": -0.32}], "angles_degrees": {"Cl–Zr–Cl": [109, 110]}, "centre's_charge_e": {"intrinsic": 1.26, "Bader": 2.37}, "dipole_moment_D": 0.0, "highest_filled_level_eV": -9.71, "orbital_gap_eV": 7.02, "zero_point_energy_kJ_per_mol": 13.0, "entropy_at_298_K_J_per_mol_K": 363, "strongest_harmonic_infrared_bands_[cm⁻¹,km/mol]": [[105, 8], [427, 352]], "atoms_Å": "Zr 0.000 0.000 0.000; Cl 0.553 -2.246 0.125; Cl 0.096 0.698 -2.206; Cl 1.498 1.234 1.263; Cl -2.144 0.314 0.816"}}], "notes_on_the_results": {"remarks": ["The dimer is bridged by 2 Cl."]}, "run_times": ["search over shapes, conformers and spins, with the learned potential OrbMol-v2, 2 runs (5 to 10 atoms): 15 to 121 s each on 4 vCPUs (AMD EPYC).", "PBE0-D3(BJ) relaxations and vibrations, in the DFT code (10 atoms): 2,352 s on 8 vCPUs (AMD EPYC).", "single points in four functionals, with PBE0's charges and bond orders, in the DFT code (10 atoms): 231 s on 8 vCPUs (AMD EPYC).", "PBE0-D3(BJ) relaxations and vibrations, in the DFT code (5 atoms): 208 s on 4 vCPUs (AMD EPYC).", "single points in four functionals, with PBE0's charges and bond orders, in the DFT code (5 atoms): 40 s on 4 vCPUs (AMD EPYC).", "PBE0 single points without and with spin–orbit coupling, in the DFT code (10 atoms): 54 s on 8 vCPUs (AMD EPYC).", "CCSD(T) in a triple-zeta basis, and MP2 in a quadruple-zeta one, in the DFT code (10 atoms): 748 s on 32 vCPUs (AMD EPYC).", "PBE0 single points without and with spin–orbit coupling, in the DFT code (5 atoms): 7 s on 4 vCPUs (AMD EPYC).", "CCSD(T) in a triple-zeta basis, and MP2 in a quadruple-zeta one, in the DFT code (5 atoms): 30 s on 8 vCPUs (AMD EPYC)."]}